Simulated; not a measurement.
{"material": "amorphous Y₂Zr₂O₇ on Si₃Ge", "family": "amorphous insulators on silicon, germanium and other cubic channels", "design": {"channel": "Si3Ge", "host": "Zr", "guest": "Y", "share": 0.5, "nitrogen": 0}, "what": "one cell of amorphous Y₂Zr₂O₇", "formula": "Y18Zr18O63", "method": "Quenched from the melt with the learned potential PET-MAD, which also gave the vibrations, and relaxed with its cell in r²SCAN (our DFT code). The gap with vibrations is from one snapshot, so its difference from the gap at rest is noisy. A gap is at Γ. It passes over one filled level for every 20 anions, and up to as many empty ones that are spread over fewer than ten atoms. The optical permittivity is from r²SCAN in VASP.", "check_against_measurements": {"summary": "This method failed its check, against internal photoemission from one group on 12 channels and photoemission from seven groups on silicon. Between channels, a change in the insulator's conduction edge over the channel's valence edge was 0.68 eV off (root mean square), where 0.5 was allowed and predicting no change gives 0.70. A change of insulator was 0.69 eV off for electrons, against 0.64, and 0.87 for holes, against 0.92. Without silica, both were about twice as far off as predicting no change. Against internal photoemission, the conduction edges of insulators other than silica lay 0.5 eV too low on silicon, on average, and 0.5 eV too high on germanium. Barriers for holes were 0.7 eV too high on average, and Al₂O₃'s and HfO₂'s on silicon 0.9 to 2.3 eV too high. Nine of the alloy channels weren't compared, SiGe among them. The channel's gap, which the barrier for electrons subtracts, is unchecked, as are the density, the permittivity and the bonds.", "properties": {}}, "caveats": ["By our own rule, a cell is partly crystallised if its cations' strongest Bragg peak is over half a perfect crystal's. Glassy ones have 0.15 to 0.4 of it, and some lie between.", "The hybrid's gaps of these glasses can miss those of real films by about 2 eV either way. Silica's is 9.9 eV against a measured 8.9 (Afanas'ev and Stesmans, 2000)."], "quench_ps": 14.1, "partly_crystallised": false, "density_g_cm3": 5.108, "optical_permittivity_zz": 4.08, "gap_ev": {"r2scan": 4.337, "hse06": 5.408, "dielectric_dependent_pbe0": 6.123, "dielectric_dependent_pbe0_with_vibrations": 5.71}, "cations": {"Y": {"anions_around": 7.0, "median_bond_angstrom": 2.311}, "Zr": {"anions_around": 6.278, "median_bond_angstrom": 2.109}}, "largest_force_left_ev_angstrom": 0.223, "structure_from_learned_potential": {"lattice_angstrom": [[11.154, 0.0, 0.0], [0.0, 11.154, 0.0], [0.0, 0.0, 11.154]], "sites_fractional": [["O", 0.6472, 0.7678, 0.0764], ["Y", 0.3385, 0.92, 0.1872], ["Y", 0.6367, 0.7881, 0.4663], ["Y", 0.0986, 0.1646, 0.1037], ["O", 0.343, 0.7133, 0.1906], ["O", 0.5945, 0.6643, 0.636], ["O", 0.2288, 0.2968, 0.4883], ["Y", 0.9008, 0.1784, 0.7053], ["Y", 0.262, 0.3714, 0.9249], ["Zr", 0.1887, 0.7312, 0.6762], ["O", 0.237, 0.0698, 0.5516], ["O", 0.8946, 0.5572, 0.8515], ["Y", 0.4169, 0.5198, 0.1968], ["Zr", 0.9263, 0.3917, 0.9213], ["O", 0.4562, 0.3878, 0.3532], ["O", 0.0376, 0.0328, 0.8256], ["O", 0.3614, 0.1339, 0.2499], ["O", 0.6598, 0.4897, 0.8153], ["Zr", 0.6127, 0.3106, 0.7806], ["O", 0.6978, 0.9225, 0.2944], ["Zr", 0.5331, 0.5364, 0.9403], ["Y", 0.1125, 0.4099, 0.6146], ["O", 0.4901, 0.3271, 0.6464], ["O", 0.4718, 0.3647, 0.9012], ["O", 0.3606, 0.5367, 0.004], ["Zr", 0.8983, 0.971, 0.929], ["O", 0.5092, 0.8893, 0.5837], ["Zr", 0.3448, 0.2147, 0.6264], ["O", 0.9434, 0.0394, 0.553], ["Y", 0.559, 0.0706, 0.2977], ["O", 0.3355, 0.7462, 0.5383], ["O", 0.9276, 0.8412, 0.0718], ["Zr", 0.8834, 0.8847, 0.6571], ["O", 0.0077, 0.3342, 0.7732], ["O", 0.2562, 0.1766, 0.9691], ["O", 0.8821, 0.8078, 0.8305], ["O", 0.1226, 0.2644, 0.2696], ["Y", 0.446, 0.1925, 0.0489], ["O", 0.7935, 0.2794, 0.8624], ["O", 0.8667, 0.6161, 0.1158], ["O", 0.3586, 0.8893, 0.9711], ["O", 0.4739, 0.1303, 0.4972], ["Zr", 0.3482, 0.9336, 0.5003], ["O", 0.703, 0.2119, 0.649], ["O", 0.4603, 0.9057, 0.3562], ["O", 0.9824, 0.0534, 0.3006], ["Y", 0.073, 0.5012, 0.1968], ["O", 0.1169, 0.7525, 0.8501], ["O", 0.7169, 0.386, 0.3407], ["Y", 0.2788, 0.7071, 0.967], ["O", 0.16, 0.9758, 0.1101], ["O", 0.7051, 0.6557, 0.3064], ["Zr", 0.5611, 0.8879, 0.9801], ["O", 0.6177, 0.2087, 0.1501], ["O", 0.728, 0.9963, 0.0031], ["O", 0.3439, 0.3442, 0.1304], ["O", 0.5959, 0.1695, 0.8994], ["O", 0.5014, 0.7075, 0.8982], ["O", 0.396, 0.1008, 0.7511], ["Y", 0.2431, 0.0093, 0.8513], ["O", 0.9193, 0.133, 0.0262], ["O", 0.9188, 0.5145, 0.5845], ["O", 0.8096, 0.7249, 0.5836], ["O", 0.3208, 0.6437, 0.7696], ["O", 0.7186, 0.1516, 0.3957], ["Zr", 0.8514, 0.3939, 0.4628], ["Zr", 0.7748, 0.7794, 0.1949], ["Zr", 0.7374, 0.1838, 0.0238], ["Zr", 0.8303, 0.0137, 0.3984], ["O", 0.5022, 0.0024, 0.1098], ["Y", 0.5861, 0.3019, 0.4754], ["Zr", 0.7551, 0.49, 0.2], ["O", 0.7365, 0.9369, 0.5467], ["Y", 0.0928, 0.1419, 0.4412], ["O", 0.5707, 0.8956, 0.802], ["Y", 0.2541, 0.6769, 0.3742], ["O", 0.9236, 0.4936, 0.3335], ["Y", 0.055, 0.8744, 0.2408], ["O", 0.5969, 0.5098, 0.1054], ["O", 0.0795, 0.682, 0.298], ["Y", 0.6026, 0.0382, 0.6765], ["O", 0.9735, 0.2775, 0.5282], ["O", 0.1088, 0.6226, 0.0433], ["O", 0.2954, 0.8789, 0.7066], ["O", 0.8934, 0.8286, 0.3516], ["O", 0.7073, 0.4403, 0.5734], ["O", 0.2489, 0.3338, 0.732], ["Zr", 0.4632, 0.7625, 0.7177], ["O", 0.8211, 0.3658, 0.0823], ["O", 0.805, 0.0172, 0.7685], ["O", 0.0369, 0.8073, 0.5978], ["Zr", 0.7578, 0.5748, 0.6783], ["Zr", 0.9684, 0.6924, 0.9548], ["Y", 0.9674, 0.6702, 0.462], ["O", 0.1463, 0.5966, 0.5472], ["O", 0.2201, 0.8878, 0.3609], ["O", 0.0779, 0.3695, 0.0238], ["O", 0.2433, 0.493, 0.2927], ["Zr", 0.3028, 0.2987, 0.3089]]}, "structure_after_r2scan": {"lattice_angstrom": [[11.455, 0.587, 0.203], [0.587, 11.59, -0.209], [0.203, -0.209, 10.443]], "sites_fractional": [["O", 0.6789, 0.7264, 0.071], ["Y", 0.3136, 0.9528, 0.1511], ["Y", 0.6657, 0.8002, 0.4862], ["Y", 0.0425, 0.1613, 0.1176], ["O", 0.2394, 0.7824, 0.1531], ["O", 0.6107, 0.691, 0.6531], ["O", 0.2334, 0.2782, 0.4894], ["Y", 0.9062, 0.176, 0.7282], ["Y", 0.1885, 0.347, 0.9344], ["Zr", 0.2066, 0.7121, 0.6465], ["O", 0.2438, 0.0704, 0.5836], ["O", 0.9092, 0.57, 0.8381], ["Y", 0.4731, 0.4061, 0.1556], ["Zr", 0.8954, 0.4217, 0.9455], ["O", 0.4503, 0.3309, 0.344], ["O", 0.0225, 0.0124, 0.7975], ["O", 0.3519, 0.1323, 0.2189], ["O", 0.6904, 0.5385, 0.8595], ["Zr", 0.6268, 0.3648, 0.7762], ["O", 0.6865, 0.9148, 0.3067], ["Zr", 0.5749, 0.5947, 0.0095], ["Y", 0.1057, 0.4002, 0.626], ["O", 0.4978, 0.318, 0.6638], ["O", 0.5553, 0.4117, 0.9586], ["O", 0.4023, 0.5881, 0.0867], ["Zr", 0.9191, 0.9596, 0.957], ["O", 0.494, 0.8797, 0.5612], ["Zr", 0.3553, 0.2089, 0.6278], ["O", 0.9412, 0.0438, 0.5504], ["Y", 0.5391, 0.0647, 0.2844], ["O", 0.2918, 0.7447, 0.4623], ["O", 0.9469, 0.797, 0.0861], ["Zr", 0.9004, 0.8994, 0.6657], ["O", 0.0151, 0.3391, 0.8082], ["O", 0.2095, 0.1537, 0.9718], ["O", 0.9045, 0.8139, 0.8395], ["O", 0.1137, 0.2553, 0.2781], ["Y", 0.4262, 0.1606, 0.9879], ["O", 0.7893, 0.3098, 0.8557], ["O", 0.894, 0.56, 0.0991], ["O", 0.3163, 0.893, 0.9364], ["O", 0.493, 0.1296, 0.5057], ["Zr", 0.328, 0.9159, 0.4795], ["O", 0.7369, 0.2358, 0.6194], ["O", 0.4292, 0.915, 0.3157], ["O", 0.9665, 0.0686, 0.2928], ["Y", 0.0653, 0.4849, 0.202], ["O", 0.135, 0.7239, 0.8361], ["O", 0.7219, 0.3888, 0.369], ["Y", 0.2949, 0.7048, 0.9563], ["O", 0.0694, 0.9745, 0.0605], ["O", 0.7579, 0.6717, 0.3279], ["Zr", 0.6093, 0.8755, 0.9793], ["O", 0.5708, 0.2123, 0.1271], ["O", 0.7547, 0.9355, 0.0525], ["O", 0.3328, 0.3227, 0.0687], ["O", 0.6052, 0.1938, 0.8678], ["O", 0.5027, 0.7381, 0.9228], ["O", 0.3984, 0.1108, 0.7773], ["Y", 0.2184, 0.0113, 0.8152], ["O", 0.8742, 0.135, 0.0195], ["O", 0.912, 0.5155, 0.595], ["O", 0.8266, 0.7422, 0.6009], ["O", 0.358, 0.6596, 0.7454], ["O", 0.6995, 0.1429, 0.3564], ["Zr", 0.8432, 0.383, 0.5047], ["Zr", 0.791, 0.7956, 0.1963], ["Zr", 0.7145, 0.2262, 0.0173], ["Zr", 0.8252, 0.0226, 0.397], ["O", 0.4988, 0.9891, 0.0749], ["Y", 0.5931, 0.2877, 0.4702], ["Zr", 0.7716, 0.5036, 0.2392], ["O", 0.7425, 0.9549, 0.5597], ["Y", 0.0954, 0.1253, 0.4439], ["O", 0.5836, 0.9124, 0.8003], ["Y", 0.2809, 0.6451, 0.2826], ["O", 0.925, 0.4712, 0.3522], ["Y", 0.0655, 0.866, 0.2396], ["O", 0.6037, 0.537, 0.1898], ["O", 0.0867, 0.6639, 0.2923], ["Y", 0.618, 0.0685, 0.6951], ["O", 0.9818, 0.273, 0.5531], ["O", 0.1293, 0.5492, 0.0016], ["O", 0.294, 0.8656, 0.675], ["O", 0.9013, 0.847, 0.3493], ["O", 0.7027, 0.458, 0.6239], ["O", 0.2521, 0.3339, 0.7384], ["Zr", 0.4652, 0.7925, 0.7282], ["O", 0.7776, 0.371, 0.0938], ["O", 0.8019, 0.0287, 0.7904], ["O", 0.051, 0.8034, 0.5878], ["Zr", 0.7686, 0.6025, 0.7031], ["Zr", 0.0, 0.6732, 0.9419], ["Y", 0.9764, 0.6603, 0.4705], ["O", 0.1405, 0.5727, 0.5648], ["O", 0.1943, 0.967, 0.3444], ["O", 0.0228, 0.3467, 0.0579], ["O", 0.2508, 0.4628, 0.2663], ["Zr", 0.2836, 0.2876, 0.2997]]}, "run_times": ["r²SCAN and HSE06 on the channel's crystal in our DFT code (8 atoms): 120 s on 16 vCPUs (Intel Xeon).", "melt, quench and vibrations of the glass with PET-MAD, 6 runs (99 atoms): 1,968 to 2,516 s each on 4 vCPUs (AMD EPYC).", "r²SCAN relaxation of the glass in our DFT code, 6 runs (99 atoms): 97 to 996 s each on 16 vCPUs (AMD EPYC, Intel Xeon).", "levels of the glass in our DFT code, once with HSE06 and twice with dielectric-dependent PBE0, 6 runs (99 atoms): 216 to 471 s each on 16 vCPUs (AMD EPYC, Intel Xeon).", "melt and quench of the insulator on the channel with PET-MAD, 10 runs (214 atoms): 578 to 1,156 s each on 16 vCPUs (AMD EPYC, Intel Xeon).", "r²SCAN relaxation of the stack in our DFT code, 10 runs (214 atoms): 105 to 393 s each on 16 vCPUs (AMD EPYC, Intel Xeon)."]}